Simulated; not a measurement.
{"series": "Core levels of the products of the adsorption of fluorinating gases on hydroxylated monoclinic HfO₂(-111), with 2.3 terminal OH, 2.3 bridging OH and 2.3 H₂O per nm²", "what_changes": "the gas", "about": "These values are gathered from the members' own records, and the series may have further members that aren't given here. A pair of members is compared in the methods that have both. The methods disagree on it if two put it in opposite orders, each by more than any stated margin, and it's otherwise too close to tell if one is within that margin. Signs are counted likewise. A percentage is null where the mean size is within the margin. Agreement between methods doesn't show that they're right.", "quantities": [{"quantity": "F 1s binding energy from the clean face's vacuum level, in eV", "methods_and_checks": ["Plane-wave PAW DFT in VASP 6.6.1, as the difference of total energies with and without a core hole, corrected on a surface for the hole's periodic images. Each functional takes the same structure, which r²SCAN+rVV10 in our DFT code relaxed, mostly from a learned potential's proposal. Each element's binding energies are tied to one measured line, so the functionals' agreement on their size shows little, and it's their changes between members that test them. The runs have a frozen core, and on our test molecules r²SCAN's 2p shifts of Al, Si, P and S were on average 6 to 7% larger than all-electron PySCF's, by up to 0.6 eV, and some metals' were off by as large a share or more. A small shift whose initial- and final-state parts nearly cancel can be off by a larger one. A member with unlike atoms of an element gives the sort that its note names. Unless the quantity names an element, that atom can be of another element from one member to the next, as the one that binds comes first. Outside metals each face has its own zero, its vacuum level, so a change of binding energy between faces includes that of their potentials, and spectra wouldn't show it as it stands. Members can differ in their site and coverage, and their own records have the known errors."], "members": [{"member": "HF", "note": "1s of F, bonded to Hf of the surface; its sort is unchecked against measurements", "r²SCAN": 689.45, "HSE06": 689.36, "PBEsol": 689.46}, {"member": "F2", "note": "1s of F, bonded to 2 Hf of the surface; its sort is unchecked against measurements", "r²SCAN": 689.25, "HSE06": 689.15, "PBEsol": 689.23}, {"member": "NF3", "note": "1s of F, bonded to Hf of the surface; the mean of 1 at 688.56 and 1 at 689.10 in r²SCAN; its sort is unchecked against measurements", "r²SCAN": 688.83, "HSE06": 688.77, "PBEsol": 688.85}, {"member": "XeF2", "note": "1s of F, bonded to 2 Hf of the surface; its sort is unchecked against measurements", "r²SCAN": 689.58, "HSE06": 689.52, "PBEsol": 689.56}], "agreement": {"margin": 0.1, "all methods": {"on_each_member's_sign": {"agree": 4, "disagree": 0}, "on_each_pair's_order": {"agree": 5, "disagree": 0, "too_close_to_tell": 1}}, "HSE06 against r²SCAN": {"on_each_member's_sign": {"agree": 4, "disagree": 0}, "on_each_pair's_order": {"agree": 6, "disagree": 0}, "mean_difference": -0.0775, "mean_absolute_difference_as_percent_of_the_mean_size": 0.0, "mean_absolute_difference_in_changes_between_members_as_percent_of_their_mean_size": 6.1}, "PBEsol against r²SCAN": {"on_each_member's_sign": {"agree": 4, "disagree": 0}, "on_each_pair's_order": {"agree": 5, "disagree": 0, "too_close_to_tell": 1}, "mean_difference": -0.0025, "mean_absolute_difference_as_percent_of_the_mean_size": 0.0, "mean_absolute_difference_in_changes_between_members_as_percent_of_their_mean_size": 6.1}}}, {"quantity": "shift of the named atom's line from the free molecule's, in eV", "methods_and_checks": ["Plane-wave PAW DFT in VASP 6.6.1, as the difference of total energies with and without a core hole, corrected on a surface for the hole's periodic images. Each functional takes the same structure, which r²SCAN+rVV10 in our DFT code relaxed, mostly from a learned potential's proposal. Each element's binding energies are tied to one measured line, so the functionals' agreement on their size shows little, and it's their changes between members that test them. The runs have a frozen core, and on our test molecules r²SCAN's 2p shifts of Al, Si, P and S were on average 6 to 7% larger than all-electron PySCF's, by up to 0.6 eV, and some metals' were off by as large a share or more. A small shift whose initial- and final-state parts nearly cancel can be off by a larger one. A member with unlike atoms of an element gives the sort that its note names. Unless the quantity names an element, that atom can be of another element from one member to the next, as the one that binds comes first. Outside metals each face has its own zero, its vacuum level, so a change of binding energy between faces includes that of their potentials, and spectra wouldn't show it as it stands. Members can differ in their site and coverage, and their own records have the known errors."], "members": [{"member": "HF", "note": "1s of F, bonded to Hf of the surface; counted from free HF's F bonded to H; its sort is unchecked against measurements", "r²SCAN": -4.86, "HSE06": -4.95, "PBEsol": -4.85}, {"member": "F2", "note": "1s of F, bonded to 2 Hf of the surface; counted from free F2's F bonded to F; its sort is unchecked against measurements", "r²SCAN": -7.5, "HSE06": -7.58, "PBEsol": -7.61}, {"member": "NF3", "note": "1s of F, bonded to Hf of the surface; the mean of 1 at -6.24 and 1 at -5.69 in r²SCAN; counted from free NF3's F bonded to N; its sort is unchecked against measurements", "r²SCAN": -5.97, "HSE06": -6.08, "PBEsol": -5.92}, {"member": "XeF2", "note": "1s of F, bonded to 2 Hf of the surface; counted from free XeF2's F bonded to Xe; its sort is unchecked against measurements", "r²SCAN": -1.76, "HSE06": -1.7, "PBEsol": -1.91}], "agreement": {"margin": 0.1, "all methods": {"on_each_member's_sign": {"agree": 4, "disagree": 0}, "on_each_pair's_order": {"agree": 6, "disagree": 0}}, "HSE06 against r²SCAN": {"on_each_member's_sign": {"agree": 4, "disagree": 0}, "on_each_pair's_order": {"agree": 6, "disagree": 0}, "mean_difference": -0.055, "mean_absolute_difference_as_percent_of_the_mean_size": 1.7, "mean_absolute_difference_in_changes_between_members_as_percent_of_their_mean_size": 2.8}, "PBEsol against r²SCAN": {"on_each_member's_sign": {"agree": 4, "disagree": 0}, "on_each_pair's_order": {"agree": 6, "disagree": 0}, "mean_difference": -0.05, "mean_absolute_difference_as_percent_of_the_mean_size": 1.6, "mean_absolute_difference_in_changes_between_members_as_percent_of_their_mean_size": 3.9}}}, {"quantity": "shift from the substrate's own line, of a surface atom that the species has changed, in eV", "methods_and_checks": ["Plane-wave PAW DFT in VASP 6.6.1, as the difference of total energies with and without a core hole, corrected on a surface for the hole's periodic images. Each functional takes the same structure, which r²SCAN+rVV10 in our DFT code relaxed, mostly from a learned potential's proposal. Each element's binding energies are tied to one measured line, so the functionals' agreement on their size shows little, and it's their changes between members that test them. The runs have a frozen core, and on our test molecules r²SCAN's 2p shifts of Al, Si, P and S were on average 6 to 7% larger than all-electron PySCF's, by up to 0.6 eV, and some metals' were off by as large a share or more. A small shift whose initial- and final-state parts nearly cancel can be off by a larger one. A member with unlike atoms of an element gives the sort that its note names. Unless the quantity names an element, that atom can be of another element from one member to the next, as the one that binds comes first. Outside metals each face has its own zero, its vacuum level, so a change of binding energy between faces includes that of their potentials, and spectra wouldn't show it as it stands. Members can differ in their site and coverage, and their own records have the known errors."], "members": [{"member": "HF", "note": "4f7/2 of surface Hf bonded to 6 O, and to F of the species; its sort is unchecked against measurements", "r²SCAN": 0.21, "HSE06": 0.23, "PBEsol": 0.2}, {"member": "F2", "note": "4f7/2 of surface Hf bonded to 6 O, and to 2 F of the species; its sort is unchecked against measurements", "r²SCAN": 0.28, "HSE06": 0.31, "PBEsol": 0.25}, {"member": "NF3", "note": "4f7/2 of surface Hf bonded to 6 O, and to F of the species; its sort is unchecked against measurements", "r²SCAN": 0.13, "HSE06": 0.15, "PBEsol": 0.13}, {"member": "XeF2", "note": "4f7/2 of surface Hf bonded to 6 O, and to F of the species; its sort is unchecked against measurements", "r²SCAN": 0.18, "HSE06": 0.19, "PBEsol": 0.18}], "agreement": {"margin": 0.1, "all methods": {"on_each_member's_sign": {"agree": 4, "disagree": 0}, "on_each_pair's_order": {"agree": 1, "disagree": 0, "too_close_to_tell": 5}}, "HSE06 against r²SCAN": {"on_each_member's_sign": {"agree": 4, "disagree": 0}, "on_each_pair's_order": {"agree": 1, "disagree": 0, "too_close_to_tell": 5}, "mean_difference": 0.02, "mean_absolute_difference_as_percent_of_the_mean_size": 10.0, "mean_absolute_difference_in_changes_between_members_as_percent_of_their_mean_size": null}, "PBEsol against r²SCAN": {"on_each_member's_sign": {"agree": 4, "disagree": 0}, "on_each_pair's_order": {"agree": 1, "disagree": 0, "too_close_to_tell": 5}, "mean_difference": -0.01, "mean_absolute_difference_as_percent_of_the_mean_size": 5.0, "mean_absolute_difference_in_changes_between_members_as_percent_of_their_mean_size": null}}}]}